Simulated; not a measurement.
{"formula": "BiPdIn2S6", "space_group": "P2_1/m", "property": "Bader charges", "method": {"name": "r²SCAN+rVV10, with Bader's analysis of the density", "program": "our DFT code", "known_error": "In our tests on over 100 crystals, our DFT code's and VASP's mean charges of an element differed by 0.01 e in the median, and by about 0.3 e at most, in perchlorates, where our DFT code's match a calculation with all the electrons."}, "notes": ["Sites are numbered by element in the order of the structure's list, and are given only where an element's atoms differ by 0.05 e or more.", "A Bader charge is not an oxidation state: in a salt it's usually smaller, and in an alloy it also counts how the atoms share the space.", "Our own script averages the atoms' charges, and gives any maximum of the density on a bond between two like atoms of a non-metal or metalloid to those atoms.", "Electrons between the atoms, as in an electride, count as an atom's unless the density has a maximum there.", "The values leave out spin–orbit coupling."], "values": {"mean_charges_e": {"Bi": 1.35, "Pd": 0.51, "In": 1.42, "S": -0.78}, "charges_of_unlike_sites_e": {"S1": -0.39, "S2": -0.77, "S3": -1.0, "S4": -0.79, "S5": -0.95, "S6": -0.81}, "mean_basin_volumes_Å3": {"Bi": 23.0, "Pd": 17.0, "In": 15.3, "S": 27.0}}, "structure": {"cell": {"a": 11.337, "b": 3.844, "c": 12.471, "beta": 114.61}, "sites": [["Bi", "2e", 0.1018, 0.25, 0.3951], ["Pd", "2e", 0.5684, 0.25, 0.8912], ["In", "2e", 0.2208, 0.25, 0.7668], ["In", "2e", 0.4675, 0.25, 0.366], ["S", "2e", 0.3341, 0.25, 0.1349], ["S", "2e", 0.4177, 0.25, 0.6978], ["S", "2e", 0.6529, 0.25, 0.579], ["S", "2e", 0.6596, 0.25, 0.0962], ["S", "2e", 0.8713, 0.25, 0.4003], ["S", "2e", 0.9938, 0.25, 0.7676]], "relaxed_in": "r²SCAN+rVV10", "starting_structure": "a calculated one from the Open Quantum Materials Database"}, "ground_state": {"method": "r²SCAN+rVV10", "program": "our DFT code", "energy_above_hull_meV_per_atom": 122, "magnetic_order": "none"}, "notes_on_the_results": {"notes": ["The basins leave out 6% of the cell, where the density is under 0.001 electrons per bohr³."]}, "run_times": {"this_property": ["Our DFT code, r²SCAN+rVV10 single point with Bader charges (20 atoms, 192 k-points): 36 s on 16 vCPUs (AMD EPYC)."]}}